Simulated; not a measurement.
{"series": "Sb on C in 4H-SiC", "what_changes": "the dopant's concentration, and with it the shape of its ordered array", "about": "These values are gathered from the members' own records, and the series may have further members that aren't given here. A pair of members is compared in the methods that have both. The methods disagree on it if two put it in opposite orders, each by more than any stated margin, and it's otherwise too close to tell if one is within that margin. Signs are counted likewise. A percentage is null where the mean size is within the margin. Agreement between methods doesn't show that they're right.", "quantities": [{"quantity": "free electrons for each dopant, with holes negative", "methods_and_checks": ["Plane-wave PAW calculations in VASP 6.6.1 (our patched build) of ordered supercells with the undoped lattice, on r²SCAN's structures (with rVV10 in a layered host), with no spin–orbit coupling. Our own script unfolds their bands onto the host's."], "members": [{"member": "0.781% of the C sites (3.8×10²⁰ cm⁻³)", "note": "It takes the site C 2b, beside 4 Si (hexagonal). Another site or form lies close, and the other methods might prefer it. In LAK its carriers are neither clearly free nor clearly bound. In r²SCAN, TASK and LAK a band edge isn't well defined.", "r²SCAN": 1.0, "TASK": 1.0}, {"member": "1.56% of the C sites (7.6×10²⁰ cm⁻³)", "note": "It takes the site C 2b, beside 4 Si (hexagonal). Another site or form lies close, and the other methods might prefer it. In HSE06, r²SCAN, TASK and LAK its effect on the Fermi level is uncertain. In HSE06, r²SCAN, TASK and LAK a band edge isn't well defined.", "HSE06": 1.0, "r²SCAN": 1.0, "TASK": 1.0, "LAK": 1.0}, {"member": "2.08% of the C sites (1.0×10²¹ cm⁻³)", "note": "It takes the site C 2b, beside 4 Si (hexagonal). Another site or form lies close, and the other methods might prefer it. In r²SCAN its effect on the Fermi level is uncertain. In LAK a band edge isn't well defined.", "HSE06": 1.0, "r²SCAN": 1.0, "TASK": 1.0, "LAK": 1.0}, {"member": "2.78% of the C sites (1.3×10²¹ cm⁻³)", "note": "It takes the site C 2b, beside 4 Si (hexagonal). Another site or form lies close, and the other methods might prefer it. In HSE06, r²SCAN, TASK and LAK a band edge isn't well defined. In TASK and LAK it mixes so much with the band that its mass is rough.", "HSE06": 1.0, "r²SCAN": 1.0, "TASK": 1.0, "LAK": 1.0}, {"member": "6.25% of the C sites (3.0×10²¹ cm⁻³)", "note": "It takes the site C 2b, beside 4 Si (hexagonal). The dopant's neighbours lie only 2.43 Å from the next dopant's, so this structure and its levels may be peculiar to this array. Another site or form lies close, and the other methods might prefer it. In HSE06, r²SCAN, TASK and LAK it has a moment. In HSE06, r²SCAN, TASK and LAK a band edge isn't well defined.", "HSE06": 0.0, "r²SCAN": 0.0, "TASK": 0.0, "LAK": 0.0}], "agreement": {"margin": 0.15, "all methods": {"on_each_member's_sign": {"agree": 4, "disagree": 0, "too_close_to_tell": 1}, "on_each_pair's_order": {"agree": 4, "disagree": 0, "too_close_to_tell": 6}}, "TASK against r²SCAN": {"on_each_member's_sign": {"agree": 4, "disagree": 0, "too_close_to_tell": 1}, "on_each_pair's_order": {"agree": 4, "disagree": 0, "too_close_to_tell": 6}, "mean_difference": 0.0, "mean_absolute_difference_as_percent_of_the_mean_size": 0.0, "mean_absolute_difference_in_changes_between_members_as_percent_of_their_mean_size": 0.0}, "HSE06 against r²SCAN": {"on_each_member's_sign": {"agree": 3, "disagree": 0, "too_close_to_tell": 1}, "on_each_pair's_order": {"agree": 3, "disagree": 0, "too_close_to_tell": 3}, "mean_difference": 0.0, "mean_absolute_difference_as_percent_of_the_mean_size": 0.0, "mean_absolute_difference_in_changes_between_members_as_percent_of_their_mean_size": 0.0}, "LAK against r²SCAN": {"on_each_member's_sign": {"agree": 3, "disagree": 0, "too_close_to_tell": 1}, "on_each_pair's_order": {"agree": 3, "disagree": 0, "too_close_to_tell": 3}, "mean_difference": 0.0, "mean_absolute_difference_as_percent_of_the_mean_size": 0.0, "mean_absolute_difference_in_changes_between_members_as_percent_of_their_mean_size": 0.0}}}, {"quantity": "the lattice's mean linear strain over the dopants' density, in Å³", "methods_and_checks": ["r²SCAN in VASP 6.6.1 (our patched build): the stress of an ordered supercell, relaxed at the undoped lattice, over the host's stiffness. Against measured lattices, for 17 dopants in Si, Ge, diamond, GaAs, GaSb and two oxides, the median error in the strain over the dopants' density was 0.25 Å³, or 9%, with every sign right, which passed our check. In those oxides, Nb's in SrTiO₃ was 1% too large, and Sn's in In₂O₃ 37% too small. It has no layered host."], "members": [{"member": "0.781% of the C sites (3.8×10²⁰ cm⁻³)", "note": "It takes the site C 2b, beside 4 Si (hexagonal). Another site or form lies close, and the other methods might prefer it. In LAK its carriers are neither clearly free nor clearly bound. In r²SCAN, TASK and LAK a band edge isn't well defined.", "r²SCAN": 7.67}, {"member": "1.56% of the C sites (7.6×10²⁰ cm⁻³)", "note": "It takes the site C 2b, beside 4 Si (hexagonal). Another site or form lies close, and the other methods might prefer it. In HSE06, r²SCAN, TASK and LAK its effect on the Fermi level is uncertain. In HSE06, r²SCAN, TASK and LAK a band edge isn't well defined.", "r²SCAN": 7.7}, {"member": "2.08% of the C sites (1.0×10²¹ cm⁻³)", "note": "It takes the site C 2b, beside 4 Si (hexagonal). Another site or form lies close, and the other methods might prefer it. In r²SCAN its effect on the Fermi level is uncertain. In LAK a band edge isn't well defined.", "r²SCAN": 7.65}, {"member": "2.78% of the C sites (1.3×10²¹ cm⁻³)", "note": "It takes the site C 2b, beside 4 Si (hexagonal). Another site or form lies close, and the other methods might prefer it. In HSE06, r²SCAN, TASK and LAK a band edge isn't well defined. In TASK and LAK it mixes so much with the band that its mass is rough.", "r²SCAN": 7.8}, {"member": "6.25% of the C sites (3.0×10²¹ cm⁻³)", "note": "It takes the site C 2b, beside 4 Si (hexagonal). The dopant's neighbours lie only 2.43 Å from the next dopant's, so this structure and its levels may be peculiar to this array. Another site or form lies close, and the other methods might prefer it. In HSE06, r²SCAN, TASK and LAK it has a moment. In HSE06, r²SCAN, TASK and LAK a band edge isn't well defined.", "r²SCAN": 7.98}]}, {"quantity": "the Fermi level's depth into the conduction band, in eV", "methods_and_checks": ["Plane-wave PAW calculations in VASP 6.6.1 (our patched build) of ordered supercells with the undoped lattice, on r²SCAN's structures (with rVV10 in a layered host), with no spin–orbit coupling. Our own script unfolds their bands onto the host's. The rise of the absorption edge, or of the Fermi level over the valence edge, missed our check: for 10 donors in oxides and GaN, HSE06's was always above the measured one, by a median of 0.24 eV, or 82%, and the meta-GGAs' by 0.23 to 0.29 eV. It had the right order in 39 of the 41 pairs of one lab's samples that differ by over 0.05 eV. Between two shapes of cell, for 120 donors and acceptors in r²SCAN, the dopant's effect on the Fermi level differed by a median of 0.006 eV (2% of its depth), and for one in ten by over 0.04 eV (9%). Its effect on the mass differed by under 4% of the mass for nine in ten."], "members": [{"member": "1.56% of the C sites (7.6×10²⁰ cm⁻³)", "note": "It takes the site C 2b, beside 4 Si (hexagonal). Another site or form lies close, and the other methods might prefer it. In HSE06, r²SCAN, TASK and LAK its effect on the Fermi level is uncertain. In HSE06, r²SCAN, TASK and LAK a band edge isn't well defined.", "HSE06": 0.304, "r²SCAN": 0.301, "TASK": 0.347, "LAK": 0.293}, {"member": "2.08% of the C sites (1.0×10²¹ cm⁻³)", "note": "It takes the site C 2b, beside 4 Si (hexagonal). Another site or form lies close, and the other methods might prefer it. In r²SCAN its effect on the Fermi level is uncertain. In LAK a band edge isn't well defined.", "r²SCAN": 0.295}, {"member": "2.78% of the C sites (1.3×10²¹ cm⁻³)", "note": "It takes the site C 2b, beside 4 Si (hexagonal). Another site or form lies close, and the other methods might prefer it. In HSE06, r²SCAN, TASK and LAK a band edge isn't well defined. In TASK and LAK it mixes so much with the band that its mass is rough.", "HSE06": 0.307, "r²SCAN": 0.301, "TASK": 0.326, "LAK": 0.259}], "agreement": {"margin": 0.03, "all methods": {"on_each_member's_sign": {"agree": 2, "disagree": 0}, "on_each_pair's_order": {"agree": 0, "disagree": 0, "too_close_to_tell": 1}}, "HSE06 against r²SCAN": {"on_each_member's_sign": {"agree": 2, "disagree": 0}, "on_each_pair's_order": {"agree": 0, "disagree": 0, "too_close_to_tell": 1}, "mean_difference": 0.0045, "mean_absolute_difference_as_percent_of_the_mean_size": 1.5, "mean_absolute_difference_in_changes_between_members_as_percent_of_their_mean_size": null}, "TASK against r²SCAN": {"on_each_member's_sign": {"agree": 2, "disagree": 0}, "on_each_pair's_order": {"agree": 0, "disagree": 0, "too_close_to_tell": 1}, "mean_difference": 0.0355, "mean_absolute_difference_as_percent_of_the_mean_size": 11.8, "mean_absolute_difference_in_changes_between_members_as_percent_of_their_mean_size": null}, "LAK against r²SCAN": {"on_each_member's_sign": {"agree": 2, "disagree": 0}, "on_each_pair's_order": {"agree": 0, "disagree": 0, "too_close_to_tell": 1}, "mean_difference": -0.025, "mean_absolute_difference_as_percent_of_the_mean_size": 8.3, "mean_absolute_difference_in_changes_between_members_as_percent_of_their_mean_size": null}}}, {"quantity": "the electrons' optical mass, in free electron masses", "methods_and_checks": ["Plane-wave PAW calculations in VASP 6.6.1 (our patched build) of ordered supercells with the undoped lattice, on r²SCAN's structures (with rVV10 in a layered host), with no spin–orbit coupling. Our own script unfolds their bands onto the host's. The masses missed our check against measured plasma energies: for 10 pairs of host and dopant, HSE06's median error was 32%, and the meta-GGAs' 19 to 34%. In HSE06, Mo in In₂O₃ got no mass, and counts as a miss. P in Ge was within 1%, Sn in In₂O₃ about 10% too light, C in GaAs 45% too heavy, and Nb in SrTiO₃ 65% too light. Two labs' masses for Al in ZnO themselves differ by a factor of 1.8. Between two shapes of cell, for 120 donors and acceptors in r²SCAN, the dopant's effect on the Fermi level differed by a median of 0.006 eV (2% of its depth), and for one in ten by over 0.04 eV (9%). Its effect on the mass differed by under 4% of the mass for nine in ten."], "members": [{"member": "1.56% of the C sites (7.6×10²⁰ cm⁻³)", "note": "It takes the site C 2b, beside 4 Si (hexagonal). Another site or form lies close, and the other methods might prefer it. In HSE06, r²SCAN, TASK and LAK its effect on the Fermi level is uncertain. In HSE06, r²SCAN, TASK and LAK a band edge isn't well defined.", "HSE06": 0.414, "r²SCAN": 0.426, "TASK": 0.407, "LAK": 0.452}, {"member": "2.08% of the C sites (1.0×10²¹ cm⁻³)", "note": "It takes the site C 2b, beside 4 Si (hexagonal). Another site or form lies close, and the other methods might prefer it. In r²SCAN its effect on the Fermi level is uncertain. In LAK a band edge isn't well defined.", "r²SCAN": 0.434}, {"member": "2.78% of the C sites (1.3×10²¹ cm⁻³)", "note": "It takes the site C 2b, beside 4 Si (hexagonal). Another site or form lies close, and the other methods might prefer it. In HSE06, r²SCAN, TASK and LAK a band edge isn't well defined. In TASK and LAK it mixes so much with the band that its mass is rough.", "HSE06": 0.435, "r²SCAN": 0.454, "TASK": 0.444, "LAK": 0.473}], "agreement": {"margin": 0.03, "all methods": {"on_each_member's_sign": {"agree": 2, "disagree": 0}, "on_each_pair's_order": {"agree": 0, "disagree": 0, "too_close_to_tell": 1}}, "HSE06 against r²SCAN": {"on_each_member's_sign": {"agree": 2, "disagree": 0}, "on_each_pair's_order": {"agree": 0, "disagree": 0, "too_close_to_tell": 1}, "mean_difference": -0.0155, "mean_absolute_difference_as_percent_of_the_mean_size": 3.5, "mean_absolute_difference_in_changes_between_members_as_percent_of_their_mean_size": null}, "TASK against r²SCAN": {"on_each_member's_sign": {"agree": 2, "disagree": 0}, "on_each_pair's_order": {"agree": 0, "disagree": 0, "too_close_to_tell": 1}, "mean_difference": -0.0145, "mean_absolute_difference_as_percent_of_the_mean_size": 3.3, "mean_absolute_difference_in_changes_between_members_as_percent_of_their_mean_size": null}, "LAK against r²SCAN": {"on_each_member's_sign": {"agree": 2, "disagree": 0}, "on_each_pair's_order": {"agree": 0, "disagree": 0, "too_close_to_tell": 1}, "mean_difference": 0.0225, "mean_absolute_difference_as_percent_of_the_mean_size": 5.1, "mean_absolute_difference_in_changes_between_members_as_percent_of_their_mean_size": null}}}, {"quantity": "the electrons' optical mass over that of the undoped host's rigid bands with as many, less one, in %", "methods_and_checks": ["Plane-wave PAW calculations in VASP 6.6.1 (our patched build) of ordered supercells with the undoped lattice, on r²SCAN's structures (with rVV10 in a layered host), with no spin–orbit coupling. Our own script unfolds their bands onto the host's. Between two shapes of cell, for 120 donors and acceptors in r²SCAN, the dopant's effect on the Fermi level differed by a median of 0.006 eV (2% of its depth), and for one in ten by over 0.04 eV (9%). Its effect on the mass differed by under 4% of the mass for nine in ten."], "members": [{"member": "1.56% of the C sites (7.6×10²⁰ cm⁻³)", "note": "It takes the site C 2b, beside 4 Si (hexagonal). Another site or form lies close, and the other methods might prefer it. In HSE06, r²SCAN, TASK and LAK its effect on the Fermi level is uncertain. In HSE06, r²SCAN, TASK and LAK a band edge isn't well defined.", "HSE06": 1.0, "r²SCAN": 2.0, "TASK": 0.0, "LAK": 5.0}, {"member": "2.08% of the C sites (1.0×10²¹ cm⁻³)", "note": "It takes the site C 2b, beside 4 Si (hexagonal). Another site or form lies close, and the other methods might prefer it. In r²SCAN its effect on the Fermi level is uncertain. In LAK a band edge isn't well defined.", "r²SCAN": 1.0}, {"member": "2.78% of the C sites (1.3×10²¹ cm⁻³)", "note": "It takes the site C 2b, beside 4 Si (hexagonal). Another site or form lies close, and the other methods might prefer it. In HSE06, r²SCAN, TASK and LAK a band edge isn't well defined. In TASK and LAK it mixes so much with the band that its mass is rough.", "HSE06": 1.0, "r²SCAN": 3.0, "TASK": 4.0, "LAK": 4.0}], "agreement": {"margin": 8.0, "all methods": {"on_each_member's_sign": {"agree": 0, "disagree": 0, "too_close_to_tell": 2}, "on_each_pair's_order": {"agree": 0, "disagree": 0, "too_close_to_tell": 1}}, "HSE06 against r²SCAN": {"on_each_member's_sign": {"agree": 0, "disagree": 0, "too_close_to_tell": 2}, "on_each_pair's_order": {"agree": 0, "disagree": 0, "too_close_to_tell": 1}, "mean_difference": -1.5, "mean_absolute_difference_as_percent_of_the_mean_size": null, "mean_absolute_difference_in_changes_between_members_as_percent_of_their_mean_size": null}, "TASK against r²SCAN": {"on_each_member's_sign": {"agree": 0, "disagree": 0, "too_close_to_tell": 2}, "on_each_pair's_order": {"agree": 0, "disagree": 0, "too_close_to_tell": 1}, "mean_difference": -0.5, "mean_absolute_difference_as_percent_of_the_mean_size": null, "mean_absolute_difference_in_changes_between_members_as_percent_of_their_mean_size": null}, "LAK against r²SCAN": {"on_each_member's_sign": {"agree": 0, "disagree": 0, "too_close_to_tell": 2}, "on_each_pair's_order": {"agree": 0, "disagree": 0, "too_close_to_tell": 1}, "mean_difference": 2.0, "mean_absolute_difference_as_percent_of_the_mean_size": null, "mean_absolute_difference_in_changes_between_members_as_percent_of_their_mean_size": null}}}]}